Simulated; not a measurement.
{"formula": "Cs2NaSmCl6", "space_group": "Fm-3m", "property": "Seebeck coefficient against doping and temperature", "of": {"carriers": "electrons"}, "method": {"name": "Boltzmann equation at a constant relaxation time, on HSE06's bands without spin–orbit coupling, as our own script fitted them to its levels and r²SCAN's", "program": "Our DFT code and BoltzTraP2 26.3.1", "known_error": "In our only tests with gaps over 1 eV in r²SCAN, on three oxides and TiCoSb, whose gaps reach 2.2 eV, it fell short of all 14 measured coefficients, typically by a third. Those tests were with spin–orbit coupling."}, "notes": ["BoltzTraP2 interpolated the bands from 38 k-points that symmetry leaves distinct, and misses further points near the edges by about 2 meV.", "Each mass is that of one parabolic band with as many electrons and the same conductivity or Seebeck coefficient.", "While one sign of carrier conducts, the coefficient depends on how the relaxation time changes with energy, and not on its length. The second set of values has scattering in proportion to the density of states, which in doped crystals missed measurements by more, nearly always falling short, and sometimes had the wrong sign.", "Doping only moves the Fermi level in the static crystal's bands, which is crude at 10²¹ per cm³. Phonon drag and polarons are left out, and whether the crystal can be so doped or so heated isn't calculated.", "The remaining notes are on the crystal's structure and ground state.", "Sm is calculated as trivalent, with its 4f electrons held in the core, so their moment and levels are left out. Its PAW file is pslibrary's, regenerated with an added f projector that was set by agreement with VASP.", "Sm's empty 4f level may really lie below the conduction band, and narrow the gap.", "The gap in r²SCAN+rVV10 is usually too narrow, unless a real 4f level lies inside it."], "caution": "Some of these results are doubtful; see the notes after them.", "structure": {"cell": {"a": 10.742}, "sites": [["Cs", "8c", 0.25, 0.25, 0.25], ["Na", "4a", 0, 0, 0], ["Sm", "4b", 0.5, 0.5, 0.5], ["Cl", "24e", 0.2511, 0, 0]], "relaxed_in": "r²SCAN+rVV10", "starting_structure": "a calculated one from the Materials Project"}, "values": {"net_doping_per_cm3": [1e+18, 1e+19, 1e+20, 1e+21], "seebeck_coefficient_microvolt_per_K": {"300 K": [-654, -456, -263, -102], "600 K": [-746, -548, -350, -164], "900 K": [-790, -592, -394, -200]}, "seebeck_coefficient_with_scattering_by_density_of_states_microvolt_per_K": {"300 K": [-591, -394, -204, -50], "600 K": [-682, -484, -288, -106], "900 K": [-742, -544, -347, -161]}, "conductivity_over_relaxation_time_1e18_per_ohm_m_s": {"300 K": [0.018, 0.18, 1.8, 16], "600 K": [0.015, 0.14, 1.4, 13], "900 K": [0.011, 0.11, 1.1, 10]}, "fermi_level_above_the_conduction_band_bottom_eV": {"300 K": [-0.13, -0.07, -0.01, 0.09], "600 K": [-0.33, -0.21, -0.08, 0.06], "900 K": [-0.55, -0.37, -0.19, 0.01]}, "conductivity_mass_in_electron_masses": {"300 K": [1.6, 1.6, 1.6, 1.8], "600 K": [1.9, 1.9, 2.0, 2.2], "900 K": [2.5, 2.5, 2.5, 2.8]}, "seebeck_mass_in_electron_masses": {"300 K": [3.5, 3.5, 3.5, 3.7], "600 K": [3.5, 3.5, 3.5, 3.5], "900 K": [3.3, 3.3, 3.3, 3.2]}, "highest_power_factor_over_relaxation_time_1e10_W_per_m_K2_s": {"300 K": 17, "600 K": 35, "900 K": 41}, "doping_at_that_power_factor_per_cm3": {"300 K": 5e+20, "600 K": 9e+20, "900 K": 1e+21}, "seebeck_coefficient_at_that_power_factor_microvolt_per_K": {"300 K": -138, "600 K": -170, "900 K": -200}, "gap_of_these_bands_eV": 6.4}, "ground_state": {"method": "r²SCAN+rVV10", "program": "our DFT code", "energy_above_hull_meV_per_atom": 0, "magnetic_order_without_4f_moments": "none"}, "notes_on_the_results": {"notes": ["The bands are r²SCAN's, corrected by a fit to HSE06's own levels at 42 k-points. Near the edges the fit misses a point that is left out of it by about 1 meV, on average.", "The bands have a gap of 6.40 eV, against a gap of 5.54 eV in r²SCAN. The 4f electrons of Sm are held in the core. That leaves out their moments, which would scatter the carriers, and their levels, which may lie in the gap and trap them.", "Within 0.3 eV of their bottom, the conduction bands have minima at Γ (one valley, shared by 3 bands).", "These bands leave out spin–orbit coupling, which our DFT code can't give with the PAW files that we made to hold 4f in the core. It would change the coefficient wherever it splits or moves a band's edge, and may well split the electrons', which several bands share. In VASP's r²SCAN, the bands have a gap of 5.48 eV with it, and a gap of 5.56 eV without.", "The highest power factor is sought among the dopings of 10¹⁷ to 10²¹ per cm³ that give the coefficient the carriers' own sign, and leave the Fermi level within 0.5 eV of the gap. At 900 K it is still rising at one of those limits."]}, "run_times": {"this_property": ["Our DFT code, r²SCAN single point, 2 runs (10 atoms): 7 s (3×3×3 k-mesh) and 8 s (5×5×5 k-mesh) on 4 vCPUs (Intel Xeon).", "Our DFT code, r²SCAN single point with band energies, 5 runs (10 atoms, 3×3×3 k-mesh): from 7 s (bands at 2 k-points) to 32 s (bands at 51 k-points) on 4 vCPUs (Intel Xeon), summing to 67 s.", "Gaussian-process model of a hybrid's correction to the bands, 3 runs: 1 to 2 s each on 4 vCPUs (AMD EPYC), summing to 5 s.", "Our DFT code, HSE06 single point with band energies, 2 runs (10 atoms, 16 k-points, light settings): 66 s (bands at 11 k-points) and 3.9 min (bands at 28 k-points) on 16 vCPUs (Intel Xeon).", "BoltzTraP2, band interpolation and Boltzmann transport (10 atoms, 18 bands, 38 irreducible k-points): 6 s on 4 vCPUs (AMD EPYC).", "BoltzTraP2, band interpolation and search for valleys (10 atoms, 18 bands, 38 irreducible k-points): 2 s on 4 vCPUs (AMD EPYC).", "Together these used 86 vCPU-minutes."]}}